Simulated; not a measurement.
{"formula": "NaCN", "space_group": "Pmmn", "property": "Seebeck coefficient against doping and temperature", "of": {"carriers": "holes"}, "method": {"name": "Boltzmann equation at a constant relaxation time, on HSE06's bands with spin–orbit coupling, as our own script fitted them to its levels and r²SCAN's", "program": "The DFT code and BoltzTraP2 26.3.1", "known_error": "In our only tests with gaps over 1 eV in r²SCAN, on three oxides and TiCoSb, whose gaps reach 2.2 eV, it fell short of all 14 measured coefficients, typically by a third."}, "notes": ["BoltzTraP2 interpolated the bands from 472 k-points that symmetry leaves distinct, and misses further points near the edges by about 1 meV.", "Each mass is that of one parabolic band with as many holes and the same conductivity or Seebeck coefficient.", "The values without an axis are for grains of all orientations side by side.", "While one sign of carrier conducts, the coefficient depends on how the relaxation time changes with energy, and not on its length. The second set of values has scattering in proportion to the density of states, which in doped crystals missed measurements by more, nearly always falling short, and sometimes had the wrong sign.", "Doping only moves the Fermi level in the static crystal's bands, which is crude at 10²¹ per cm³. Phonon drag and polarons are left out, and whether the crystal can be so doped or so heated isn't calculated.", "The remaining notes are on the crystal's structure and ground state.", "The gap in r²SCAN is typically 20 to 30% too narrow, by our tests."], "caution": "Some of these results are doubtful; see the notes after them.", "structure": {"origin_choice": 2, "cell": {"a": 3.604, "b": 5.392, "c": 4.853}, "sites": [["Na", "2a", 0.25, 0.25, 0.2147], ["C", "2b", 0.25, 0.75, 0.3768], ["N", "2b", 0.25, 0.75, 0.1361]], "relaxed_in": "r²SCAN", "starting_structure": "a calculated one from the Materials Project"}, "values": {"net_doping_per_cm3": [1e+18, 1e+19, 1e+20, 1e+21], "seebeck_coefficient_microvolt_per_K": {"300 K": [688, 489, 293, 111], "600 K": [767, 568, 371, 181], "900 K": [814, 616, 418, 224]}, "seebeck_coefficient_with_scattering_by_density_of_states_microvolt_per_K": {"300 K": [651, 453, 259, 83], "600 K": [725, 526, 329, 137], "900 K": [767, 569, 371, 177]}, "seebeck_coefficient_by_axis_microvolt_per_K": {"a": {"300 K": [697, 499, 304, 128], "600 K": [790, 592, 394, 205], "900 K": [842, 644, 446, 252]}, "b": {"300 K": [684, 486, 289, 106], "600 K": [760, 562, 364, 174], "900 K": [808, 610, 412, 218]}, "c": {"300 K": [689, 490, 294, 111], "600 K": [767, 568, 371, 180], "900 K": [812, 613, 415, 221]}}, "conductivity_over_relaxation_time_1e18_per_ohm_m_s": {"300 K": [0.0096, 0.096, 0.95, 9.1], "600 K": [0.0088, 0.088, 0.87, 8.4], "900 K": [0.0078, 0.078, 0.78, 7.5]}, "conductivity_over_relaxation_time_by_axis_1e18_per_ohm_m_s": {"a": {"300 K": [0.0029, 0.029, 0.29, 3.0], "600 K": [0.003, 0.03, 0.3, 3.1], "900 K": [0.0031, 0.031, 0.31, 3.1]}, "b": {"300 K": [0.012, 0.12, 1.2, 11], "600 K": [0.011, 0.11, 1.1, 10], "900 K": [0.0094, 0.094, 0.93, 8.8]}, "c": {"300 K": [0.014, 0.14, 1.4, 13], "600 K": [0.012, 0.12, 1.2, 12], "900 K": [0.011, 0.11, 1.1, 11]}}, "fermi_level_below_the_valence_band_top_eV": {"300 K": [-0.15, -0.09, -0.02, 0.07], "600 K": [-0.34, -0.22, -0.1, 0.04], "900 K": [-0.56, -0.38, -0.2, -0.01]}, "conductivity_mass_in_electron_masses": {"300 K": [2.9, 2.9, 3.0, 3.1], "600 K": [3.2, 3.2, 3.2, 3.4], "900 K": [3.6, 3.6, 3.6, 3.8]}, "seebeck_mass_in_electron_masses": {"300 K": [4.5, 4.5, 4.5, 4.1], "600 K": [4.2, 4.2, 4.1, 4.1], "900 K": [4.0, 4.0, 4.0, 3.9]}, "highest_power_factor_over_relaxation_time_1e10_W_per_m_K2_s": {"300 K": 12, "600 K": 27, "900 K": 38}, "doping_at_that_power_factor_per_cm3": {"300 K": 5e+20, "600 K": 1e+21, "900 K": 1e+21}, "seebeck_coefficient_at_that_power_factor_microvolt_per_K": {"300 K": 158, "600 K": 181, "900 K": 224}, "gap_of_these_bands_eV": 6.85}, "ground_state": {"method": "r²SCAN", "program": "dft", "energy_above_hull_meV_per_atom": 191, "magnetic_order": "none"}, "notes_on_the_results": {"notes": ["The bands are r²SCAN's, corrected by a fit to HSE06's own levels at 64 k-points. Near the edges the fit misses a point that is left out of it by about 2 meV, on average.", "The bands have a gap of 6.85 eV, against a gap of 5.67 eV in r²SCAN with spin–orbit coupling.", "Within 0.3 eV of their top, the valence bands have maxima at a point near k = (0.17, 0, 0.5) (2 valleys) and at the zone-boundary point k = (0.5, 0.5, 0.5) (one valley, 0.26 eV lower). Here k is in the reciprocal axes of the conventional cell. Valleys with a barrier of under 15 meV between them count as one.", "The highest power factor is sought among the dopings of 10¹⁷ to 10²¹ per cm³ that give the coefficient the carriers' own sign, and leave the Fermi level within 0.5 eV of the gap. At 600 and 900 K it is still rising at one of those limits.", "The remaining notes are on the crystal's structure and ground state.", "Learned potentials relaxed some other structures of this formula and put them higher, and DFT didn't calculate them, so one may still be lower."]}, "run_times": {"this_property": ["r²SCAN+SOC single point with band energies, 4 runs (6 atoms, 120 k-points): from 6 s (bands at 44 k-points) to 16 s (bands at 246 k-points) on 16 vCPUs (Intel Xeon), summing to 42 s.", "r²SCAN+SOC single point with band energies, 2 runs (6 atoms, 120 k-points): 12 s (bands at 16 k-points) and 16 s (bands at 18 k-points) on 4 vCPUs (Intel Xeon).", "Gaussian-process model of a hybrid's correction to the bands, 3 runs: 1 s each on 4 vCPUs (AMD EPYC), summing to 3 s.", "HSE06+SOC single point with band energies, 2 runs (6 atoms, 54 k-points, light settings): 15 s (bands at 20 k-points) and 32 s (bands at 28 k-points) on 16 vCPUs (Intel Xeon).", "BoltzTraP2, band interpolation and Boltzmann transport (6 atoms, 8 bands, 472 irreducible k-points): 6 s on 4 vCPUs (AMD EPYC).", "BoltzTraP2, band interpolation and search for valleys (6 atoms, 8 bands, 472 irreducible k-points): 4 s on 4 vCPUs (AMD EPYC).", "Together these used 26 vCPU-minutes."]}}